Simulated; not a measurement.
{"formula": "BaGa2SiO6", "space_group": "C2/c", "property": "lattice thermal conductivity", "of": {"temperature_K": 600}, "method": {"name": "the phonons' Boltzmann equation with three-phonon, four-phonon and isotope scattering, and wave-like tunnelling between branches, on forces from r²SCAN", "program": "The DFT code, phono3py 4.13 and FourPhonon 1.3, with our own scripts for the force constants", "known_error": "In our tests near 300 K, some in PBEsol, crystals that were too anharmonic for this method or had imaginary modes came out at 0.3 to 4 times the measured value."}, "notes": ["The crystal is taken as perfectly ordered, and any mixing of its elements on one kind of site, as in a solid solution, would usually lower the conductivity, and greatly if their masses differ widely.", "An element's sites are numbered in the order in which the structure lists them.", "Wavevectors q are in the reciprocal axes of the conventional cell.", "The remaining notes are on the crystal's structure and ground state.", "The gap in r²SCAN is typically 20 to 30% too narrow, by our tests."], "caution": "Some of these results are doubtful; see the notes after them.", "structure": {"cell": {"a": 11.17, "b": 9.507, "c": 6.529, "beta": 122.03}, "sites": [["Ba", "4e", 0, 0.1897, 0.25], ["Ga", "8f", 0.2061, 0.44, 0.1369], ["Si", "4e", 0, 0.8074, 0.25], ["O", "8f", 0.0979, 0.2829, 0.9912], ["O", "8f", 0.1001, 0.0936, 0.6992], ["O", "8f", 0.1808, 0.4384, 0.3984]], "relaxed_in": "r²SCAN", "starting_structure": "a calculated one from the Alexandria database"}, "values": {"conductivity_W_per_m_K": null}, "ground_state": {"method": "r²SCAN", "program": "dft", "energy_above_hull_meV_per_atom": 75, "magnetic_order": "none"}, "notes_on_the_results": {"notes": ["The conductivity isn't settled, since at 600 K the calculated widths of its phonons are on average 11.0% of their frequencies, and we trust this perturbation theory only up to 8%. Without four-phonon scattering, whose calculated rates are unsure once they are so high, the mean width would be 6.0%. The fitted force constants give no imaginary phonon.", "The solution itself came to 1.08 W/(m K), as a mean over directions. That and the figures below may be far off, and count as no values. In our tests, crystals that were too anharmonic mostly came out at 0.4 to 0.9 times their measured conductivities, but CuI at 4 times. The force constants were fitted to the forces in 70 randomly displaced supercells, with Born charges found by perturbation theory with r²SCAN.", "By direction, the solution came to 1.11 W/(m K) along a, 0.71 along b and 1.57 along c, and its principal values are 0.71, 0.97 and 1.57. The lowest lies along b.", "The heat capacity is 2.54 MJ/(m³ K). In displacements as large as classical thermal motion's, the cubic forces are 21% of the harmonic ones. The strongest bonds set that figure, which says little of a loosely held atom. Over all the modes, most of which carry little heat, the phonons' widths are on average 11.0% of their frequencies, and would be 6.0% without four-phonon scattering. Four-phonon collisions make 34% of the scattering of those that carry the heat.", "Half of the heat is carried by phonons below 102 cm⁻¹, and nine tenths below 397, in a spectrum that reaches 1088 and whose widest gap runs from 756 to 932. Half is carried by free paths of over 1.2 nm, in modes that hold 3.3% of the heat capacity. Half is carried by phonons that are faster than 2.2 km/s, and half by those that live longer than 0.53 ps. These medians follow whichever modes still carry the heat, so more scattering can raise them. Those figures are of the mean over directions. In the worst one, half of the heat is carried by modes that hold 0.75% of the heat capacity, and the carriers' velocities have a median component that way of 1.3 km/s, and their lifetimes a median of 0.83 ps. In the best, those are 2.5%, 2.1 km/s and 0.48 ps.", "By frequency, in steps of 100 cm⁻¹ from zero, the shares of the heat are 50, 26, 10, 5, 3, 1 and 1%, with 4% above 700. By branch, counted from the lowest at each wavevector, the first 6 carry 13, 12, 6, 12, 1 and 1%, and the other 54 together 54%.", "These are the 8 modes with the largest shares of the heat on this mesh of 350 wavevectors, each with its number of equivalent wavevectors, its frequency, speed and lifetime, and their joint share: branch 2 at q = (1/5, 0, −1/7), ×2, 22 cm⁻¹, 3.1 km/s, 12 ps, 3.5%; branch 4 at q = (1/5, 0, −1/7), ×2, 51 cm⁻¹, 6.9 km/s, 1.8 ps, 2.5%; branch 4 at q = (0, 0, 1/7), ×2, 56 cm⁻¹, 5.8 km/s, 2.1 ps, 2.1%; branch 1 at q = (0, 0, 1/7), ×2, 25 cm⁻¹, 3.1 km/s, 6.8 ps, 2.0%; branch 4 at q = (0, 1/5, 0), ×2, 32 cm⁻¹, 4.4 km/s, 2.9 ps, 1.6%; branch 1 at q = (1/5, 1/5, 0), ×4, 21 cm⁻¹, 2.1 km/s, 7.1 ps, 1.5%; branch 2 at q = (0, 0, 1/7), ×2, 26 cm⁻¹, 3.0 km/s, 5.2 ps, 1.4%; branch 1 at q = (1/5, 1/5, −1/7), ×4, 27 cm⁻¹, 2.5 km/s, 4.3 ps, 1.3%. The modes nearest Γ also stand for the longer waves that the mesh misses, so their shares, and those of the lowest frequencies, depend on the mesh. The four-phonon rates are sampled at random, so the lifetime and share of a mode that is scattered mostly that way can be far off.", "It would be 38% higher without four-phonon scattering, the same with one isotope of each element, and the same by relaxation times, which treat every collision as resisting the flow. Tunnelling between modes gives 53% of it, or 0.57 W/(m K), which is left out of the shares of the heat above. Our own correction for the longest sound waves, which phono3py's mesh samples poorly, gives 5% of the conductivity. In grains of 100 nm, whose walls scatter every phonon, it is 1.06 W/(m K), or 98% as much. That includes 0.57 W/(m K) of tunnelling, which was calculated again with the walls' scattering added to the modes' widths. Of the heat in those grains, tunnelling aside, half is carried below 110 cm⁻¹ and nine tenths below 401, and the lowest three branches carry 29%. With tunnelling, the conductivity within such a grain is 1.08 W/(m K) along a, 0.70 along b and 1.53 along c. Tunnelling isn't calculated again for the mean values without four-phonon scattering and with one isotope of each element, but is held at 0.57 W/(m K).", "By the fitted force constants, the lowest optical mode at Γ is 18 cm⁻¹, with 66% of its kinetic energy on Ba and 25% on O (12% on O2 and 10% on O3); and the lowest mode of the waves that double the cell, at the zone-boundary point q = (1, 0, 0), is 13 cm⁻¹, with 46% of its kinetic energy on Ba, 39% on O (19% on O1 and 12% on O3) and 11% on Ga. Under 40 cm⁻¹ the fit can be off by tens of cm⁻¹, and can hide a weak instability. A mode can be low because its atoms are heavy, so these shares needn't show which atom is held most loosely.", "At 600 K its phonons are strongly damped. Heat then also shifts their frequencies, which is left out, and can change the value by a third or more.", "In its harmonic spectrum, by frozen waves, a mode at Γ or on the zone's boundary is too soft, beside the calculation's noise, to be sure of its frequency or that it's real."]}, "run_times": {"this_property": ["Drawing of randomly displaced supercells: 2 s on 4 vCPUs (AMD EPYC).", "r²SCAN single point, 58 runs: from 7 s (80 atoms, 4 k-points) to 86 s (80 atoms, 2×2×2 k-mesh) on 16 vCPUs, summing to 18 min.", "r²SCAN single point, 16 runs: from 15 s to 55 s (both of those: 60 atoms, 4 k-points) on 4 vCPUs (Intel Xeon), summing to 8.9 min.", "r²SCAN DFPT permittivity and Born charges with their ground state (20 atoms, 32 k-points, further k-points of its own for the field's response): 11 s on 16 vCPUs (AMD EPYC).", "phono3py and FourPhonon, phonon Boltzmann transport with three-phonon scattering and randomly sampled four-phonon processes, after a fit of force constants to given forces (20 atoms, 350 three-phonon q-points): 7.0 min on 16 vCPUs (AMD EPYC).", "Together these used 7.3 vCPU-hours."]}}